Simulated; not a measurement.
{"formula": "C18H16BrNO4", "space_group": "P2_1", "property": "orbital make-up of the electronic states", "method": {"name": "r²SCAN+rVV10, with Löwdin's projections of the states", "program": "our DFT code", "known_error": "In our tests on 61 crystals, our DFT code and VASP agreed within 0.05 eV on a centre and 1 point on a share nine times in ten, but another choice of orbitals often changes a share by 10 to 60% of itself, and typically moves a centre by 0.1 eV, or by 0.3 for an early metal's d and 0.7 for a metal's p."}, "notes": ["Our DFT code projects the states on free atoms' orbitals, made orthogonal by Löwdin's method, and our own script averages over energy, so counts and shares are approximate.", "A shell's centre is the mean energy of the middle 80% of its filled states, over all its element's atoms, and its marks are the means around their 10% and 90% points. Its count includes its share of the bonds, so a formally empty shell has one too.", "Energies are from the valence-band top, and states are counted down to −12 eV. A shell may have gaps between its marks, so its centre is a mean and needn't be a level. Weight in a distant band can pull a mark far out, and the centre too.", "The shares of the highest filled and the lowest empty state are means over any states that are degenerate with them. Those within 0.3 eV can differ, since a flatter band nearby can outweigh that state.", "The rest of the states lies in shells that aren't named, such as most elements' outer s, or in no orbital, as between the atoms.", "These states are calculated without spin–orbit coupling, which would split Br 4p.", "The remaining notes are on the crystal's structure and ground state.", "In a crystal of molecules, the gap in r²SCAN+rVV10 was typically 35 to 45% narrower than by G₀W₀ in our tests."], "caution": "Some of these results are doubtful; see the notes after them.", "values": {"filled_shells": {"C 2p": {"electrons_per_atom": 2.7, "centre_eV": -4.83, "lower_mark_eV": -9.1, "upper_mark_eV": -0.9}, "H 1s": {"electrons_per_atom": 0.7, "centre_eV": -5.46, "lower_mark_eV": -9.4, "upper_mark_eV": -2.7}, "O 2p": {"electrons_per_atom": 4.5, "centre_eV": -3.89, "lower_mark_eV": -7.8, "upper_mark_eV": -1.2}, "N 2p": {"electrons_per_atom": 3.2, "centre_eV": -5.66, "lower_mark_eV": -10.4, "upper_mark_eV": -0.5}, "Br 4p": {"electrons_per_atom": 5.0, "centre_eV": -2.3, "lower_mark_eV": -5.6, "upper_mark_eV": -0.5}}, "shares_within_0.3_eV_of_the_valence_band_top_percent": {"C 2p": 57, "N 2p": 19, "Br 4p": 11, "O 2p": 10, "H 1s": 1, "the rest": 1}, "shares_within_0.3_eV_of_the_conduction_band_bottom_percent": {"C 2p": 74, "O 2p": 14, "N 2p": 2, "H 1s": 2, "the rest": 7}, "shares_of_the_highest_filled_state_percent": {"C 2p": 56, "N 2p": 20, "O 2p": 11, "Br 4p": 10, "H 1s": 1, "the rest": 1}, "shares_of_the_lowest_empty_state_percent": {"C 2p": 73, "O 2p": 15, "N 2p": 3, "H 1s": 2, "the rest": 8}}, "structure": {"cell": {"a": 9.387, "b": 8.176, "c": 10.478, "beta": 94.74}, "sites": [["C", "2a", 0.0119, -0.0255, 0.2913], ["C", "2a", 0.0276, 0.5248, 0.8448], ["C", "2a", 0.0563, 0.5, 0.4958], ["C", "2a", 0.1008, 0.0753, 0.0842], ["C", "2a", 0.1527, 0.362, 0.1843], ["C", "2a", 0.1924, 0.2077, 0.1485], ["C", "2a", 0.2098, 0.9367, 0.0736], ["C", "2a", 0.259, 0.47, 0.2328], ["C", "2a", 0.2583, 0.1662, 0.6916], ["C", "2a", 0.3351, 0.155, 0.1607], ["C", "2a", 0.3176, 0.1681, 0.5739], ["C", "2a", 0.3294, 0.2413, 0.7972], ["C", "2a", 0.4002, 0.4189, 0.2474], ["C", "2a", 0.4396, 0.2612, 0.2129], ["C", "2a", 0.4484, 0.2451, 0.5639], ["C", "2a", 0.4689, 0.8976, 0.0942], ["C", "2a", 0.4601, 0.3192, 0.7871], ["C", "2a", 0.4803, 0.8204, 0.3301], ["H", "2a", 0.0488, -0.0532, 0.5282], ["H", "2a", 0.0295, 0.6877, 0.0417], ["H", "2a", 0.042, 0.4005, 0.1709], ["H", "2a", 0.079, 0.4201, 0.8949], ["H", "2a", 0.1396, 0.4113, 0.4799], ["H", "2a", 0.1041, 0.6252, 0.8491], ["H", "2a", 0.0717, 0.6109, 0.4413], ["H", "2a", 0.1572, 0.1059, 0.7026], ["H", "2a", 0.2324, 0.5938, 0.2592], ["H", "2a", 0.2634, 0.1086, 0.4909], ["H", "2a", 0.282, 0.2394, 0.8883], ["H", "2a", 0.3776, 0.8784, 0.339], ["H", "2a", 0.4321, 0.8028, 0.0256], ["H", "2a", 0.4825, 0.5008, 0.2873], ["H", "2a", 0.4547, 0.474, 0.9519], ["H", "2a", 0.4966, 0.2452, 0.4735], ["O", "2a", 0.0549, 0.1168, 0.9557], ["O", "2a", 0.072, 0.5471, 0.6289], ["O", "2a", 0.1077, 0.8796, 0.3238], ["O", "2a", 0.1842, 0.8001, 0.0301], ["N", "2a", 0.3426, 0.9938, 0.1133], ["Br", "2a", 0.3643, 0.7061, 0.7539]], "relaxed_in": "r²SCAN+rVV10", "starting_structure": "a measured one from the Crystallography Open Database"}, "ground_state": {"method": "r²SCAN+rVV10", "program": "our DFT code", "energy_above_hull_meV_per_atom": 239, "magnetic_order": "none"}, "notes_on_the_results": {"notes": ["What a shell has below the lowest energy that is counted, as in the 2s bands of N, O and F, is left out, so its count can be short. That limit may run through a band here, so the marks and centres of N 2p may depend on it.", "The remaining notes are on the crystal's structure and ground state.", "Its volume ends 6% smaller than in the measured structure from which it began. The calculation leaves out thermal and zero-point expansion."]}, "run_times": {"this_property": ["Our DFT code, r²SCAN+rVV10 single point with density of states (80 atoms, 3×3×3 k-mesh, 252-point k-mesh for the density of states): 7.5 min on 16 vCPUs (Intel Xeon)."]}}